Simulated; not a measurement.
{"material": "amorphous In₂O₃ on monolayer MoS₂", "family": "amorphous insulators on monolayer channels", "design": {"channel": "MoS2", "host": "In", "guest": null, "share": 0.1, "nitrogen": 0}, "what": "band alignment of amorphous In₂O₃ and monolayer MoS₂, as the mean of 16 stacks", "method": "A stack is periodic, with one perfect trigonal prismatic sheet of 12 formula units between the two faces of a film of the insulator. The film was melted and quenched alone by the learned potential PET-MAD, with every mass set to 25 u, and four hydrogens on each face, which extra anions balance (two H₂O in an oxide). Restraints kept it within 21 Å, the anions apart, and each hydrogen on an anion near its face. That potential, with D3's dispersion, laid the sheet on the film and set the stack's height. Then r²SCAN+rVV10 relaxed its atoms for up to about eight steps at Γ, and r²SCAN at one other k-point lined up the sheet and the film's middle by the potentials at their atoms. The insulator's edges are medians over 6 cells of the glass alone, which PET-MAD quenched and r²SCAN relaxed. They are from PBE0 with 1/ε∞ of exact exchange, in one snapshot of PET-MAD's zero-point and 300 K vibrations. The sheet is cut from the 2H crystal, as r²SCAN+rVV10 relaxes that. Its edges are the free sheet's in HSE06, each moved as spin–orbit coupling moves r²SCAN's. The code is our DFT code, but for the crystal, the spin–orbit shifts and the glass's ε∞, which are VASP's. The optical permittivity is from r²SCAN in VASP.", "check_against_measurements": {"summary": "This method failed its check, against 20 barriers for holes by photoemission on MoS₂ and WS₂ of one or more layers. A change of insulator was 1.31 eV off (root mean square), where 0.5 was allowed and predicting no change gives 1.28. The values were 1.0 eV off, and the worst, one each of TiO₂ and ZnO, 2.5 eV. Three changes of channel on silica were 0.95 eV off, against 0.57. Six conduction edges by internal photoemission were from 0.4 eV too low to 1.4 eV too high. These figures are from before hydrogen was tethered to the anions in the melt. The channel's gap, which the barrier for electrons subtracts, is unchecked, as are the density, the permittivity and the bonds.", "properties": {}}, "caveats": ["The barriers rest on the dipoles of the film's faces, which the potential and the assumed amount of hydrogen set, and the standard errors leave that out. The potential feels no long-range field, and nothing keeps a film unpolarised. So a stack's barriers are for the film's middle, between faces whose own can differ by 2 eV. An insulator that is grown on a sheet may meet it quite differently, and its screening of the sheet's gap isn't included.", "A stack has a gap if r²SCAN gives it over 0.3 eV at its one k-point. The others are averaged in, and the mean is unsound if they are the majority.", "By our own rule, a cell is partly crystallised if its cations' strongest Bragg peak is over half a perfect crystal's. Glassy ones have 0.15 to 0.4 of it, and some lie between.", "The hybrid's gaps of these glasses can miss those of real films by about 2 eV either way. Silica's is 9.9 eV against a measured 8.9 (Afanas'ev and Stesmans, 2000).", "The quick quench leaves defects in some films, such as molecules of water, or silicon with under four anions."], "percent_of_stacks_with_a_gap": 100.0, "channel_gap_ev": 2.088, "values": {"electron_barrier_ev": -0.743, "hole_barrier_ev": 1.008, "insulator_gap_ev": 2.353, "density_g_cm3": 6.756, "optical_permittivity": 4.664}, "standard_errors_of_sampling": {"electron_barrier_ev": 0.085, "hole_barrier_ev": 0.084, "insulator_gap_ev": 0.05, "density_g_cm3": 0.048, "optical_permittivity": 0.049}, "standard_deviation_between_stacks_ev": 0.317, "with_the_glass_edges_from": {"r2scan": {"electron_barrier_ev": -1.143, "hole_barrier_ev": 0.16}, "hse06": {"electron_barrier_ev": -0.938, "hole_barrier_ev": 0.897}, "dielectric_dependent_pbe0_at_rest": {"electron_barrier_ev": -0.712, "hole_barrier_ev": 1.062}}, "partly_crystallised_but_counted_with_the_rest": {"stacks": "4 of 16", "cells_of_the_glass": "0 of 6"}, "estimate_for_four_sheets": {"how": "No such stack was calculated. Four free sheets' edges are placed by the potentials at their outermost sheet's atoms, in the monolayer's line-up. They are from a 6×6 k-mesh, which can widen the gap by about 0.1 eV.", "electron_barrier_ev": -0.735, "hole_barrier_ev": 1.548, "channel_gap_ev": 1.541}, "definitions": "The barrier for holes is the channel's valence edge less the insulator's, and that for electrons is the insulator's conduction edge less the channel's. By our own rule, the glass's valence edge passes over one filled level for every 20 anions, which in oxides usually puts it 0.2 to 0.7 eV under the highest, and with nitrogen can put it further. Its conduction edge passes over up to as many empty levels that are spread over fewer than ten atoms.", "run_times": ["r²SCAN and HSE06 on the channel in our DFT code, 2 runs (3 to 12 atoms): 8 to 30 s each on 16 vCPUs (AMD EPYC, Intel Xeon).", "melt, quench and vibrations of the glass with PET-MAD, 6 runs (115 atoms): 1,498 to 3,510 s each on 4 vCPUs (AMD EPYC, Intel Xeon).", "r²SCAN relaxation of the glass in our DFT code, 6 runs (115 atoms): 99 to 531 s each on 16 vCPUs (AMD EPYC, Intel Xeon).", "levels of the glass in our DFT code, once with HSE06 and twice with dielectric-dependent PBE0, 6 runs (115 atoms): 359 to 813 s each on 16 vCPUs (AMD EPYC, Intel Xeon).", "melt and quench of the film with PET-MAD, 16 runs (142 atoms): 1,908 to 4,315 s each on 4 vCPUs (AMD EPYC).", "relaxation of the sheet on the film with PET-MAD and D3, 16 runs (178 atoms): 395 to 1,092 s each on 4 vCPUs (AMD EPYC).", "r²SCAN+rVV10 relaxation of the stack in our DFT code, 16 runs (178 atoms): 59 to 210 s each on 16 vCPUs (AMD EPYC, Intel Xeon)."]}